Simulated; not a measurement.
{"formula": "Ca2(O2)F5", "space_group": "Cmmm", "property": "refractive index and optical absorption", "method": {"name": "r²SCAN by independent particles, moved to HSE06's gap, without excitons, local fields, phonons or spin–orbit coupling", "program": "dft", "known_error": "We have no test on magnets, and in our tests on 54 other crystals with direct gaps over 1.2 eV, it missed the refractive index measured below the gap by 3% on average."}, "notes": ["The onsets share the error of HSE06's gap. We have no test on such magnets, and in our tests on 44 magnetic insulators of 3d metals HSE06 missed the measured gap by 0.7 eV on average.", "Coordinates of k are in the reciprocal axes of the conventional cell.", "The remaining notes are on the crystal's structure and ground state.", "Where the moments lie on non-metals, the gap in r²SCAN can be far narrower than a hybrid functional's.", "r²SCAN can choose the wrong magnetic order, or give one to a crystal that really has none."], "caution": "Some of these results are doubtful; see the notes after them.", "structure": {"cell": {"a": 4.265, "b": 14.486, "c": 4.505}, "sites": [["Ca", "4i", 0, 0.1493, 0], ["O", "4j", 0, 0.4604, 0.5], ["F", "2a", 0, 0, 0], ["F", "4i", 0, 0.3107, 0], ["F", "4j", 0, 0.1232, 0.5]], "relaxed_in": "r²SCAN", "starting_structure": "a calculated one from the Alexandria database"}, "values": {"refractive_index_at_long_wavelengths": 1.81, "electronic_permittivity": 3.35, "refractive_index_at_589_nm": 2.37, "refractive_index_at_589_nm_by_polarisation": {"along a": 2.84, "along b": 2.84, "along c": 1.44}, "birefringence_at_long_wavelengths": 0.684, "birefringence_at_589_nm": 1.395, "abbe_number": null, "onset_of_direct_absorption_at_1_per_μm_eV": 1.34, "onset_above_band_gap_eV": 0.06, "onset_of_direct_absorption_at_10_per_μm_eV": 1.96, "direct_absorption_at_589_nm_per_μm": 19, "efficiency_of_an_ideal_solar_cell_0.5_μm_thick_by_direct_absorption_percent": 22.3}, "ground_state": {"method": "r²SCAN", "program": "dft", "energy_above_hull_meV_per_atom": 118, "magnetic_order": "ferromagnetic", "kind_of_order_is_decided_in_this_method": false}, "notes_on_the_results": {"notes": ["Every transition is moved up by 1.09 eV, which makes the least direct gap 1.28 eV, as in HSE06. That is also its band gap, to within 0.02 eV.", "The transition across r²SCAN's least direct gap, at the zone-boundary point k = (0.5, 0.5, 0.5), is forbidden or nearly so: its Kane energy 2|p|²/m is under 0.01 eV. No transition at that point up to 3.0 eV higher has a mean Kane energy of 1 eV.", "Some polarisation reaches 1 per μm at 1.28 eV, but from 1.64 to 1.87 eV none does, and only at 2.20 eV do they all. By axis, it is first reached at 1.88 eV along a, 1.28 eV along b and 2.20 eV along c.", "Up to 8 eV, the mean ε₂, smoothed, has peaks of 0.26 at 1.4 eV, 5.0 at 2.2 eV and 2.3 at 3.7 eV.", "Light of 589 nm lies above the direct gap, so the index there is the real part of a complex one, which we haven't tested and which can change fast with the wavelength. The mean index doesn't rise from 656 nm to 486, where it is 2.56 and 1.57, so it has no Abbe number.", "The mean indices, the absorption, its onsets and the efficiency are from n and k averaged over the three principal polarisations, whose permittivities are the eigenvalues of the complex tensor. The electronic permittivity is the mean of those eigenvalues in the static limit, and so needn't be the mean index squared. At 589 nm the three polarisations have indices of 1.44, 2.84 and 2.84, and coefficients 4πk/λ of 0.64, 13 and 42 per μm. Where the polarisations differ much, a real film or powder can be far from their mean, depending on its grains' size and orientation.", "Sunlight (AM1.5G) offers 36.7 mA/cm² above the band gap of 1.27 eV, of which a film 500 nm thick on a mirror, with no reflection at its front, absorbs 25.1. With only the radiative loss of a perfect absorber with that gap, a film's efficiency would be 22.3%. That is as uncertain as the absorption near the edge.", "The shift exceeds the gap that it corrects, so the strength of the absorption near the edge is uncertain. Where that absorption is strong, the index is uncertain too, even at long wavelengths. In a magnet one shift for all transitions is crude, and those within an ion's own shell, which colour many such crystals, are missing. Local fields, which are strong in a molecule or a molecular ion, would lower the index most along its bonds, and can halve the birefringence.", "A weaker band lies below the main absorption, and the onset at 1 per μm may be either's.", "The remaining notes are on the crystal's structure and ground state.", "The magnetic order is undecided, since the lowest states are too close to rank with confidence."]}, "run_times": {"this_property": ["HSE06 single point with band energies (9 atoms, 75 k-points, bands at 7 k-points, spin-polarised): 1.8 min on 16 vCPUs (AMD EPYC).", "r²SCAN single point with independent-particle optics, 2 runs (9 atoms, 288 k-points, spin-polarised): 42 s (1 k-point for the optics, 22 empty bands) and 3.8 min (40 empty bands) on 4 vCPUs (AMD EPYC).", "Together these used 47 vCPU-minutes."]}}